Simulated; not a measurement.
{"formula": "PrAl2Si2", "space_group": "P-3m1", "property": "Bader charges", "method": {"name": "r²SCAN, with Bader's analysis of the density", "program": "our DFT code", "known_error": "In our tests on ten compounds of lanthanides with 4f in the core, our DFT code's charge on the lanthanide was 0.03 to 0.08 e higher than VASP's, and no other element's differed by more."}, "notes": ["A Bader charge is not an oxidation state: in a salt it's usually smaller, and in an alloy it also counts how the atoms share the space.", "Our own script averages the atoms' charges, and gives any maximum of the density on a bond between two like atoms of a non-metal or metalloid to those atoms.", "Electrons between the atoms, as in an electride, count as an atom's unless the density has a maximum there.", "The remaining notes are on the crystal's structure and ground state.", "Pr is calculated as trivalent, with its 4f electrons held in the core, so their moment and levels are left out. Its PAW file is pslibrary's, regenerated with an added f projector that was set by agreement with VASP."], "structure": {"cell": {"a": 4.218, "c": 6.92}, "sites": [["Pr", "1a", 0, 0, 0], ["Al", "2d", "1/3", "2/3", 0.3627], ["Si", "2d", "1/3", "2/3", 0.7276]], "relaxed_in": "r²SCAN", "starting_structure": "a calculated one from the Materials Project"}, "values": {"mean_charges_e": {"Pr": 1.44, "Al": 1.78, "Si": -2.5}, "mean_basin_volumes_Å3": {"Pr": 21.8, "Al": 8.7, "Si": 33.7}}, "ground_state": {"method": "r²SCAN", "program": "our DFT code", "energy_above_hull_meV_per_atom": 7, "magnetic_order_without_4f_moments": "none"}, "run_times": {"this_property": ["Our DFT code, r²SCAN single point with Bader charges (5 atoms, 972 k-points): 16 s on 4 vCPUs (AMD EPYC)."]}}